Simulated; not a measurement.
{"formula": "Ba3SrFe2O9", "space_group": "P-3m1", "property": "orbital make-up of the electronic states", "method": {"name": "r²SCAN+U (U = 2.5 eV on Fe), with Löwdin's projections of the states", "program": "our DFT code", "known_error": "In our tests on eleven compounds of Cr to Ni, VASP's U, which acts on other orbitals than our DFT code's, gave the d states 1 to 9 points more of the valence edge, in one made the lowest empty state another band's, and moved the d states' centre up by up to 0.4 eV and the anion's p down by up to 0.6 in the five where those were compared, while another choice of orbitals often changes a share by 10 to 60% of itself."}, "notes": ["Our DFT code projects the states on free atoms' orbitals, made orthogonal by Löwdin's method, and our own script averages over energy, so counts and shares are approximate.", "A shell's centre is the mean energy of the middle 80% of its filled states, over all its element's atoms, and its marks are the means around their 10% and 90% points. Its count includes its share of the bonds, so a formally empty shell has one too.", "What a shell has below the lowest energy that is counted, as in the 2s bands of N, O and F, is left out, so its count can be short.", "Energies are from the valence-band top, and states are counted down to −12 eV, or −17 for Ba 5p. A shell may have gaps between its marks, so its centre is a mean and needn't be a level. Weight in a distant band can pull a mark far out, and the centre too.", "The U lowers the filled states of the shell that it acts on and raises the empty ones, so these figures depend on its size.", "The shares of the highest filled and the lowest empty state are means over any states that are degenerate with them. Those within 0.3 eV can differ, since a flatter band nearby can outweigh that state.", "The rest of the states lies in shells that aren't named, such as most elements' outer s, or in no orbital, as between the atoms. Most metals' empty p shells aren't projected on, so their neighbours' counts and shares take in part of that weight.", "The empty d shells of Ba and Sr are projected on for the shares, and not for the counts.", "The d shells of Ba and Sr are wide enough to take in part of the neighbours' states, so their weight in the filled states can be too high.", "These states are calculated without spin–orbit coupling, which would split Ba 5p.", "The remaining notes are on the crystal's structure and ground state.", "In our tests on oxides, the gap in r²SCAN with a U missed measured ones by 0.5 eV on average, and was about as often too wide as too narrow.", "r²SCAN+U can choose the wrong magnetic order, or give one to a crystal that really has none."], "structure": {"cell": {"a": 5.74, "c": 7.339}, "sites": [["Ba", "1a", 0, 0, 0], ["Ba", "2d", "1/3", "2/3", 0.301], ["Sr", "1b", 0, 0, 0.5], ["Fe", "2d", "1/3", "2/3", 0.8399], ["O", "3e", 0.5, 0, 0], ["O", "6i", 0.1839, 0.8161, 0.7034]], "relaxed_in": "r²SCAN+U (U = 2.5 eV on Fe)", "starting_structure": "a calculated one from the Alexandria database"}, "values": {"filled_shells": {"Ba 5p": {"electrons_per_atom": 5.9, "centre_eV": -10.55, "lower_mark_eV": -11.0, "upper_mark_eV": -9.3}, "Fe 3d": {"electrons_per_atom": 5.6, "centre_eV": -5.53, "lower_mark_eV": -6.6, "upper_mark_eV": -2.4}, "O 2p": {"electrons_per_atom": 5.1, "centre_eV": -2.03, "lower_mark_eV": -4.6, "upper_mark_eV": -0.5}}, "shares_within_0.3_eV_of_the_valence_band_top_percent": {"O 2p": 96, "Ba 5d": 2, "the rest": 1}, "shares_within_0.3_eV_of_the_conduction_band_bottom_percent": {"O 2p": 65, "Fe 3d": 26, "Sr 4d": 2, "Ba 5d": 1, "the rest": 7}, "shares_of_the_highest_filled_state_percent": {"O 2p": 99, "the rest": 1}, "shares_of_the_lowest_empty_state_percent": {"O 2p": 62, "Fe 3d": 27, "Ba 5d": 1, "the rest": 9}}, "ground_state": {"method": "r²SCAN+U", "program": "our DFT code", "energy_above_hull_meV_per_atom": 86, "magnetic_order": "antiferromagnetic"}, "notes_on_the_results": {"notes": ["The highest energy at which Ba 5p holds most of the states is −9.86 eV, and the next band begins 3.10 eV above that."]}, "run_times": {"this_property": ["Our DFT code, r²SCAN+U single point with density of states, 2 runs (30 atoms, 108 k-points, 484-point k-mesh for the density of states, spin-polarised): 56 to 70 s each on 16 vCPUs (AMD EPYC).", "Of these, the runs added for the analysis of the shells (methods run: r²SCAN+U) used 19 vCPU-minutes.", "Of these, the runs added for the analysis of the band edges (methods run: r²SCAN+U) used 15 vCPU-minutes.", "A calculation may also rest on runs that weren't added for it."]}}